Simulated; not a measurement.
{"formula": "CsAgBr2", "space_group": "Cmcm", "property": "electric field gradients and quadrupole couplings", "method": {"name": "r²SCAN+rVV10", "program": "dft", "known_error": "In our tests on 74 crystals, 83 quadrupole couplings of various elements lay typically 10% from the measured ones, and within 25% four times in five, though small ones can be far off."}, "notes": ["The gradients are for atoms at rest. Vzz is the tensor's principal value of largest size. A coupling is the size of eQVzz/h, for the isotope's tabulated quadrupole moment Q (Stone, IAEA, INDC(NDS)-0833, 2021). A site's number counts its element's sites in the structure's order.", "The remaining notes are on the crystal's structure and ground state.", "r²SCAN+rVV10 puts Cu's and Ag's filled d levels too high, so such a compound's gap is typically 1 to 2 eV too narrow, and can close."], "values": {"sites": {"Cs": {"Vzz_1e21_V_per_m2": 1.35, "asymmetry": 0.45, "isotope": "133Cs", "quadrupole_coupling_size_MHz": 0.112, "highest_NQR_line_MHz": 0.024}, "Ag": {"Vzz_1e21_V_per_m2": -3.88, "asymmetry": 0.6}, "Br1": {"Vzz_1e21_V_per_m2": 14.2, "asymmetry": 0.15, "Vzz_axis": "along b (towards a neighbouring Ag)", "isotope": "79Br", "quadrupole_coupling_size_MHz": 106, "highest_NQR_line_MHz": 53.2}, "Br2": {"Vzz_1e21_V_per_m2": 5.03, "asymmetry": 0.23, "Vzz_axis": "along a", "isotope": "79Br", "quadrupole_coupling_size_MHz": 37.5, "highest_NQR_line_MHz": 18.9}}}, "structure": {"cell": {"a": 4.55, "b": 19.897, "c": 5.836}, "sites": [["Cs", "4c", 0, 0.0842, 0.25], ["Ag", "4c", 0, 0.2999, 0.25], ["Br", "4c", 0, 0.4324, 0.25], ["Br", "4c", 0, 0.7239, 0.25]], "relaxed_in": "r²SCAN+rVV10", "starting_structure": "a measured one from the Crystallography Open Database"}, "ground_state": {"method": "r²SCAN+rVV10", "program": "dft", "energy_above_hull_meV_per_atom": 0, "magnetic_order": "none"}, "notes_on_the_results": {"notes": ["By Löwdin's projections, Br1's p orbital along the axis of Vzz holds 1.77 electrons, and the two across it 1.84 each on average; Br2's p orbital along the axis of Vzz holds 1.81 electrons, and the two across it 1.85 each on average. These counts move charge from anions to cations, so they compare only between sites with like neighbours, and to about 0.03 electron. In our tests an imbalance of under 0.2 electron followed the gradient poorly."]}, "run_times": {"this_property": ["r²SCAN+rVV10 single point with electric field gradients (8 atoms, 189 k-points): 11 s on 4 vCPUs (AMD EPYC).", "r²SCAN+rVV10 single point (8 atoms, 189 k-points): 13 s on 4 vCPUs (AMD EPYC).", "Together these used 96 vCPU-seconds."]}}